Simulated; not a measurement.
{"formula": "Sr2PdO3", "space_group": "Immm", "property": "vacancy", "of": {"defect": "Sr vacancy", "charge": 0}, "method": {"name": "r²SCAN supercell, relaxed in a fixed cell", "program": "our DFT code", "known_error": "In 25 pure metals the vacancy's energy was 0.3 eV from the measured one on average and up to 1.1 eV off, and five vacancies other than O's in compounds with a gap were 0.2 to 1.1 eV too low; no alloy or metallic compound was checked, and of magnetic compounds only two oxides, whose O vacancies were 0.3 and 0.9 eV too high."}, "notes": ["It is in a supercell of 90 atoms that repeats every 12.0 Å.", "In the compound the chemical potential of Sr is at most its element's, and wherever it is lower, the vacancy costs less by as much.", "Only the neutral defect was calculated, though in a crystal with a gap a charged one may cost less."], "caution": "Some of these results are doubtful; see the notes after them.", "values": {"formation_energy_with_its_atom_put_in_its_element_eV": 6.87, "the_same_with_no_atom_moved_eV": 8.3, "element_as": "fcc Sr (space group Fm-3m, ferromagnetic in r²SCAN, unlike the real metal; the moments lower that metal by about 8 meV per Sr atom)", "change_of_net_moment_muB": null}, "structure": {"cell": {"a": 3.533, "b": 4, "c": 12.797}, "sites": [["Sr", "4i", 0, 0, 0.353], ["Pd", "2a", 0, 0, 0], ["O", "2d", 0.5, 0, 0.5], ["O", "4i", 0, 0, 0.1602]], "relaxed_in": "r²SCAN", "starting_structure": "a measured one from the Crystallography Open Database"}, "ground_state": {"method": "r²SCAN", "program": "our DFT code", "energy_above_hull_meV_per_atom": 0, "magnetic_order": "none"}, "repeats": [{"of": "a vacancy", "report": ["Where the record gives no value, any figure that this repeat has for it isn't a value either.", "Vacancy of Sr, by VASP in r²SCAN, with the atoms where our DFT code left them: 6.85 eV, against fcc Sr (space group Fm-3m, ferromagnetic in r²SCAN, unlike the real metal; the moments lower that metal by about 8 meV per Sr atom). VASP was run without spin, since the first relaxation ended with no moment, so it doesn't check the moment.", "It ran on the relaxation's k-points, where it gave 7.05 eV, and takes the first calculation's correction for finer ones and for band filling. Its own bands weren't checked for crowding by electrons or holes.", "The repeat keeps the first calculation's atoms and supercell, so it doesn't show whether a lower form was missed, or test the supercell's size. In so small a cell, the energy can still lie 0.5 eV from a lone defect's."]}], "notes_on_the_results": {"notes": ["Relaxing moves the nearest atoms: 7 O by 0.19 Å outwards on average.", "It has no moment. A state with 1.1 μB lies 0.02 eV lower in this cell. It was set aside, since it lies higher once each has its estimated correction for band filling. That estimate is rough for such a vacancy, so its moment is unsure. The crystal's gap in r²SCAN is 0.58 eV, and the vacancy leaves 2.0 holes in the valence band or near it. Electrons or holes crowd the band of so small a cell, and an estimate of that, 0.26 eV, has been taken off the energy. Even so, the vacancy's energy can lie 0.5 eV from a lone one's.", "Many real oxides, nitrides and halides trap a hole on one or two anions beside a cation's vacancy, and a functional without exact exchange tends to spread it. So such a vacancy's empty levels may lie much deeper in the gap, and nothing here shows that it is a shallow acceptor.", "A learned potential (PET-OMat) gave DFT its first guess. It finds the crystal itself ready to distort, which may be its own error, so it didn't look for other minima, and one may be lower. Four further starting structures for DFT had a new bond between two of the vacancy's anions. Those gave no clearly lower form. Also relaxed: the same site from a starting structure with bonded anions, 2.40 eV higher (its largest move is O's 1.01 Å and its shortest new contact is O–O at 1.53 Å); the same site from a starting structure with bonded anions, 2.94 eV higher (its largest move is O's 2.37 Å and its shortest new contact is O–O at 1.48 Å); the same site from a starting structure with bonded anions, 3.03 eV higher (its largest move is O's 1.28 Å and its shortest new contact is O–O at 1.46 Å).", "The remaining notes are on the crystal's structure and ground state.", "In our tests on compounds of Rh, Ir, Pd, Pt or Au with oxygen or a halogen, so narrow a gap in r²SCAN was typically 45 to 65% narrower than HSE06's, which may itself be too wide."]}, "run_times": {"this_property": ["The learned potential PET-OMat, relaxations of a supercell with a vacancy (89 atoms, 1 defect position): 56 s on 16 vCPUs (AMD EPYC).", "Our DFT code, r²SCAN relaxation in a fixed cell, 8 runs (2×2×2 k-mesh): from 41 s (90 atoms, 5 steps) to 2.1 min (89 atoms, 14 steps) on 16 vCPUs (AMD EPYC), summing to 10 min.", "Our DFT code, r²SCAN single point, 12 runs (89 atoms): from 33 s (2×2×2 k-mesh) to 1.9 min (2×2×2 k-mesh, spin-polarised) on 16 vCPUs (AMD EPYC), summing to 16 min.", "Our DFT code, r²SCAN single point (6 atoms, 120 k-points): 5 s on 4 vCPUs (AMD EPYC).", "Together these used 7.2 vCPU-hours.", "Its runs, timed or not, include those on the perfect crystal, but not any shared ones behind its element's energy."]}}